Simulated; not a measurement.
{"fragment": "BHCl", "formula": "BHCl", "face": "Ni(111)", "about": "Part of a network of reactions for the thermal atomic layer deposition of Ni on itself. The slab was cut from the crystal at rev-vdW-DF2's lattice (a = 3.497 Å), and is 6.1 Å thick, with its lowest 50% of atoms held. It's a magnet in rev-vdW-DF2, with up to 0.7 μB on an atom, and the learned potentials that proposed its structures take no spin. In rev-vdW-DF2's tests of this slab with Cl, CO and an adatom, a finer k-mesh than the energies' moved an energy of adsorption by up to 0.01 eV (0.8%), a wider cell (where the site was the same) by 0.007 eV (0.4%), and more held layers by 0.01 eV (0.6%), where the percentages are of those energies' mean size. r²SCAN+rVV10 makes the clean slab a stronger magnet than rev-vdW-DF2 does (0.81 μB an atom against 0.65), and can stand apart on it: counted from CH₄ and H₂, it puts a C atom 0.48 eV higher, against at most 0.13 on the pure metals without spin.", "method": "Plane-wave PAW DFT. rev-vdW-DF2 made the structures and vibrations, from starts that learned potentials proposed, and r²SCAN+rVV10, optB88-vdW and RPBE are single points on those structures. optB88-vdW is close kin to rev-vdW-DF2, so their agreement shows little, and RPBE has no dispersion, so it binds large fragments too weakly. A star marks what is adsorbed. Each fragment is alone in its cell on a clean face, where a film that grows is crowded and rough. Energies are electronic, with no zero-point energy unless they say so. The slab is Ni64, with its lowest 32 atoms held, in a cell of 0.85 nm² by 22.5 Å, with a dipole correction. Its k-mesh is 2×2 shifted for structures and 3×3 shifted for energies, which are extrapolated from a Gaussian smearing of 0.2 eV. Each energy had a search for lower electronic states. rev-vdW-DF2's also tested for a magnet, and the other methods have spin only where it found one. Free molecules and solids were relaxed in rev-vdW-DF2 too, in cells and meshes of their own, and each method has one cutoff for them and the slab. Atoms count as bonded within 1.22 times the sum of their covalent radii plus 0.1 Å, and hollows of different stacking aren't told apart. Wavenumbers are with the slab held still, so by the reduced mass the stretch of a bond to one of its atoms is too low, by up to about half where that atom is much the lighter.", "search": "The learned potential PET-MAD relaxed 40 starts, which were made by docking it at random sites. It then tried 16 changes to the lowest. Another learned potential relaxed 96 more starts. DFT relaxed 2 of the proposed structures.", "known_errors": ["Against 9 binding energies of H, O and small molecules on Ru, Rh and Ir, derived from measurements, the mean absolute error was 0.33 eV (29% of the mean size) in rev-vdW-DF2, 0.49 (43%) in r²SCAN+rVV10, 0.33 (29%) in optB88-vdW and 0.29 (25%) in RPBE. In rev-vdW-DF2, all of them were too strong. RPBE's error is mostly that of NH₃ and two alkanes, which it binds too weakly or not at all. In rev-vdW-DF2, 7 differences between them of over 0.2 eV (0.61 on average) were 25% off, and 100% had the right sign. So rev-vdW-DF2 missed our pass mark (0.2 eV and 25%, with differences under 50% off and 85% right in sign). Trends between faces are barely tested. No measured case had a halogen, a precursor or a large ligand, or was on Mo or a compound.", "A random 75 early fragments were searched again, about three times as hard and from another seed. In rev-vdW-DF2 that found a state over 0.1 eV lower (3% of a mean formation energy) in 6 of them, by at most 0.8 eV. The larger ones among them had had about 50 to 65 starts on PET-MAD, where later ones have 112."], "first_starts_that_became_something_else_on_PET-MAD": {"BCl* + H*": 11, "BH* + Cl*": 4}, "formation_energy_eV": {"reaction": "BH3(g) + HCl(g) → BHCl* + 1.5 H2(g)", "rev-vdW-DF2": -2.58, "r²SCAN+rVV10": -2.62, "optB88-vdW": -2.47, "RPBE": -1.92, "range": "0.70 eV, 29% of their mean size (0.15 eV without RPBE)", "signs": "agree"}, "in_rev-vdW-DF2": {"bonded": "B to 3 Ni; H to 1 Ni", "bonds_to_the_slab_Å": {"B1–Ni(s)": [1.96, 2.02, 2.03], "H2–Ni(s)": [1.55]}, "own_bonds_Å": {"B1–H2": 1.39, "B1–Cl3": 1.76}, "bader_charge_e": -0.11, "bader_charges_e": {"B1": 0.84, "H2": -0.3, "Cl3": -0.65}, "work_function_eV": {"clean": 5.33, "with_it": 5.37}, "d_band_centre_of_the_bonded_atoms_when_clean_eV": -1.46, "moment_of_the_cell_μB": {"clean": 41.45, "with_it": 40.31}, "largest_move_of_a_slab_atom_Å": 0.09, "wavenumbers_cm-1": "54 76 219 261 387 389 860 1183 1767", "structure_Å": "B1 0.00 0.00 1.46; H2 -1.19 0.69 1.64; Cl3 0.57 -0.33 3.09; Ni(s) 1.29 0.68 0.05; Ni(s) 0.06 -1.45 0.05; Ni(s) -1.22 0.70 0.09"}, "run_times": ["a search for a fragment's poses with the learned potential PET-MAD (67 atoms): 191 s on 16 vCPUs (Intel Xeon).", "relaxations with a learned potential, and not DFT (67 atoms): 11 s on one shared H100.", "rev-vdW-DF2 relaxation of a slab, 3 runs (64 to 67 atoms): 78 to 155 s each on 16 vCPUs (AMD EPYC, Intel Xeon).", "rev-vdW-DF2 single point on a slab, with a search for lower electronic states, 3 runs (64 to 67 atoms): 145 to 272 s each on 16 vCPUs (AMD EPYC, Intel Xeon).", "r²SCAN+rVV10 single point on a slab, with a search for lower electronic states, 2 runs (64 to 67 atoms): 494 to 550 s each on 16 vCPUs (AMD EPYC, Intel Xeon).", "optB88-vdW single point on a slab, with a search for lower electronic states, 2 runs (64 to 67 atoms): 158 to 486 s each on 16 vCPUs (AMD EPYC, Intel Xeon).", "RPBE single point on a slab, with a search for lower electronic states, 2 runs (64 to 67 atoms): 316 to 753 s each on 16 vCPUs (Intel Xeon).", "rev-vdW-DF2 force constants of an adsorbate by finite differences in the DFT code (67 atoms): 862 s on 16 vCPUs (Intel Xeon)."]}